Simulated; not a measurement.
{"formula": "Y5BTe2", "space_group": "Pbam", "property": "relaxed structure and formation energy", "method": {"name": "r²SCAN+rVV10", "program": "dft", "known_error": "On compounds with a large volume per atom in our tests, it missed measured formation enthalpies by 0.06 eV per atom and volumes by 1.7% on average. Its competing phases and elements may have used any of our builds. Put on one zero, their energies agreed within 0.13 meV per atom in nine of ten, but about one magnetic run in fifty ended in another state."}, "notes": ["A learned potential took the relaxation's first steps, and DFT finished it. No distortion of lower symmetry was looked for, except any that an order of spins or orbitals brings, so the crystal may be unstable against one.", "The values with spin–orbit coupling rest on a further run, with no atom moved and the spins started along c. All the others leave it out.", "The hull is built from a list of measured and predicted phases of these elements, in the same method. Most of those were relaxed by a learned potential and then loosely by DFT, which in a few left the potential's cell as it was.", "In our tests the cohesive energies of 22 transition metals missed by 0.4 eV per atom on average, and a compound carries its elements' errors in proportion.", "The states at the Fermi level are averaged over about 0.1 eV.", "A label such as Y1 counts that element's sites, in the structure's order.", "Our list of phases has no other structure of this formula, so none was compared.", "r²SCAN+rVV10 can give a metal moments that are too large, or that the real one lacks, and can choose the wrong order."], "caution": "Some of these results are doubtful; see the notes after them.", "values": {"formation_energy_eV_per_atom": -0.884, "energy_above_hull_meV_per_atom": 60, "cohesive_energy_eV_per_atom": 5.01, "band_gap_eV": 0.0, "states_at_fermi_level_per_eV_per_atom": 0.59, "unenhanced_sommerfeld_coefficient_mJ_per_K2_per_mol_of_atoms": 1.4, "density_g_per_cm3": 5.59, "volume_Å3_per_atom": 26.39, "magnetic_order": "ferromagnetic", "kind_of_order_is_decided_in_this_method": false, "net_moment_μB_per_formula_unit": 0.94, "formation_energy_with_spin_orbit_eV_per_atom": -0.879, "band_gap_with_spin_orbit_eV": 0.0, "states_at_fermi_level_with_spin_orbit_per_eV_per_atom": 0.6, "dimensions_of_bonding": 3, "is_polar": false, "nearest_neighbours_Å": {"Y–B": 2.57, "Y–Te": 3.13}, "neighbours": {"Y1": "4 Te at 3.16 Å and 6 Y (2 at 3.52 and 4 at 3.64 Å)", "Y2": "1 B at 2.57 Å, 4 Te (2 at 3.15 and 2 at 3.20 Å) and 5 Y (1 at 3.52, 2 at 3.66 and 2 at 3.67 Å)", "Y3": "2 B at 2.61 Å (98° apart), 2 Te at 3.13 and 3.20 Å and 7 Y at 3.41 to 3.67 Å", "B": "6 Y (2 at 2.57 and 4 at 2.61 Å)", "Te": "8 Y at 3.13 to 3.20 Å"}, "lowest_mixture_of_other_formulas": [{"formula": "Y6BTe5", "space_group": "C2/m", "share_of_atoms": 0.6, "formation_energy_eV_per_atom": -1.45, "structure_is_by_analogy": true}, {"formula": "Y", "share_of_atoms": 0.287}, {"formula": "YB2", "space_group": "P6/mmm", "share_of_atoms": 0.113, "formation_energy_eV_per_atom": -0.653, "structure_is_from": "the Materials Project"}], "energy_above_that_mixture_meV_per_atom": 60}, "structure": {"cell": {"a": 9.204, "b": 11.634, "c": 3.943}, "sites": [["Y", "2a", 0, 0, 0], ["Y", "4g", 0.0959, 0.2925, 0], ["Y", "4h", 0.1737, 0.5509, 0.5], ["B", "2c", 0, 0.5, 0], ["Te", "4h", 0.1397, 0.8187, 0.5]], "relaxed_in": "r²SCAN+rVV10", "before_relaxation": {"source": "a calculated one from the Alexandria database", "space_group": "Pbam", "cell": {"a": 9.192, "b": 11.721, "c": 3.958}, "sites": [["Y", "2a", 0, 0, 0], ["Y", "4g", 0.0955, 0.2941, 0], ["Y", "4h", 0.174, 0.5504, 0.5], ["B", "2c", 0, 0.5, 0], ["Te", "4h", 0.1381, 0.8184, 0.5]]}}, "notes_on_the_results": {"notes": ["Through their 4 Te, Y1 and Y2 each share edges with 6 Y, and corners with 16 Y (Y–Te–Y 70 to 150°). Through its 2 Te, Y3 shares corners with 14 Y (Y–Te–Y 70 to 142°). That count leaves out B.", "The formation energy is relative to hcp Y (ferromagnetic in r²SCAN+rVV10, unlike the real metal; the moments lower that metal by about 40 meV per Y atom), α-rhombohedral B and trigonal Te.", "The magnetic order is undecided, since the lowest states are too close to rank with confidence."]}, "run_times": {"relaxation_and_ground_state": ["The learned potential PET-MAD, first guess at the structure, which DFT may not use (16 atoms): 10 s on 4 vCPUs (Intel Xeon).", "r²SCAN+rVV10 single point, 2 runs (16 atoms): 19 s (84 k-points, light settings) and 52 s (24 k-points, spin-polarised) on 4 vCPUs (Intel Xeon).", "r²SCAN+rVV10 single point, 14 runs (spin-polarised): from 12 s (16 atoms, 84 k-points, light settings) to 1.9 min (32 atoms, 48 k-points, light settings) on 16 vCPUs, summing to 9.8 min.", "r²SCAN+rVV10 relaxation, 4 runs (spin-polarised): from 36 s (16 atoms, 84 k-points, 6 steps) to 12 min (64 atoms, 64 k-points, 5 steps) on 16 vCPUs, summing to 23 min.", "r²SCAN+rVV10 single point with band energies (16 atoms, 256 k-points, bands at 117 k-points, spin-polarised): 2.5 min on 16 vCPUs (Intel Xeon).", "r²SCAN+rVV10 single point with density of states (16 atoms, 48 k-points, 384-point k-mesh for the density of states, spin-polarised): 27 s on 16 vCPUs (AMD EPYC).", "r²SCAN+rVV10+SOC single point with density of states (16 atoms, 48 k-points, 384-point k-mesh for the density of states): 1.9 min on 16 vCPUs (AMD EPYC).", "Together these used 10 vCPU-hours."]}}